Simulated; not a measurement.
{"formula": "CaPtAl2", "space_group": "R3m", "property": "optical response and colour of a metal", "method": {"name": "r²SCAN", "program": "dft", "known_error": "In our tests on 21 metals, its reflectance near 633 nm missed the measured one by 4 percentage points in the median, but by 19 to 28 in copper, TiN and AuAl₂, and in an earlier test by 38 in VN."}, "notes": ["The spectrum is that of independent particles, without local fields or spin–orbit coupling. The free electrons' damping isn't calculated, but taken as 0.1 eV. The transitions between bands are smeared by 0.1 eV, and their lifetimes, which would smooth peaks and dips, are left out.", "A reflectance is a flat surface's at normal incidence, and the colour is that of its mirror reflection in daylight. They and ε are means over polarisations. The film is free-standing and has that mean ε, and the sunlight is AM1.5G. The sphere is far smaller than the wavelength, and a value for a range is a mean over photon energy. The dip is the lowest clear local minimum from 390 to 750 nm, and its place is only rough.", "The lowest plasmon is taken as the first energy at which ε₁ rises through zero with an ε₂ under 2, or under 5 if that zero is sharp. The strongest peak of energy loss can lie far higher. Over 8 eV ε₁ often grazes zero, so the plasmon can be many eV wide, and another zero could have counted. Its energy hasn't been tested against measurement."], "structure": {"cell": {"a": 4.319, "c": 15.925}, "sites": [["Ca", "3a", 0, 0, 0], ["Pt", "3a", 0, 0, 0.1853], ["Al", "3a", 0, 0, 0.5387], ["Al", "3a", 0, 0, 0.8022]], "relaxed_in": "r²SCAN", "starting_structure": "a calculated one from the Alexandria database"}, "values": {"unscreened_plasma_energy_of_free_electrons_eV": 5.35, "least_unscreened_plasma_energy_over_polarisations_eV": 4.64, "polarisation_of_plasmon_and_onset": "across c", "lowest_plasmon_eV": 13.72, "interband_onset_eV": null, "reflectance_percent": {"450 nm": 38, "550 nm": 57, "633 nm": 57, "650 nm": 56}, "permittivity_at_633_nm": {"ε1": -5.4, "ε2": 12}, "dip_in_reflectance": {"wavelength_nm": 680, "reflectance_percent": 55}, "interband_ε2": {"0.5 eV": 13, "0.75 eV": 34, "1 eV": 25, "1.25 eV": 17, "1.5 eV": 11, "2 eV": 11, "3 eV": 4.8, "5 eV": 7.4}, "plasmonic_quality_−ε1/ε2_at_633_nm": 0.46, "colour_CIELAB": {"L*": 80, "a*": -9, "b*": 17, "C*": 19}, "sunlight_absorbed_by_an_opaque_piece_percent": 40, "daylight_through_a_10_nm_film_percent": 41, "width_of_hyperbolic_range_eV": 0.0, "absorption_of_a_small_sphere_in_water_um2_per_um3": {"400 to 700 nm": 34, "700 to 1350 nm": 8.2}, "mean_interband_ε2_from_800_to_2500_nm": 21}, "ground_state": {"method": "r²SCAN", "program": "dft", "energy_above_hull_meV_per_atom": 78, "magnetic_order": "none"}, "notes_on_the_results": {"notes": ["The free electrons' plasma energy is 5.35 eV (5.7 across c and 4.6 along c). The plasmon is given for light polarised across c, where the crystal conducts best. That polarisation's ε₁ first rises through zero at 3.00 eV, but with an ε₂ of 5.3 that is too damped to count as a plasmon. The lowest zero that is sharp, or has little loss, is the plasmon at 13.72 eV.", "Up to 8 eV, the mean ε₂ of the transitions between bands has local peaks of 36 at 0.8 eV and 8.5 at 4.7 eV. For light polarised across c, the ε₂ of the transitions between bands is already over 1 at 0.3 eV, the lowest energy that is looked at, so no onset is given. A clear window, in which it stays under 1 just above the plasmon, is looked for only where the plasmon lies under 5 eV.", "At 633 nm, by axis, ε is −7.9 + 12i across c and −0.39 + 12i along c. Depending on the polarisation, it reflects 62% across c and 46% along c, a contrast of 16 points.", "Between 0.5 and 5 eV, a small sphere of it in water absorbs with its most prominent peak at 2.64 eV, where its cross-section for each volume is 55 μm² per μm³ and ε is −2.8 + 5.0i for the polarisation that absorbs most. The sphere's plasmon needs ε₁ near −3.5 and a small ε₂.", "From 4.71 eV to 7.01 eV, ε₁ is negative for one polarisation and positive for another, and that is the widest of several such stretches. But to count as hyperbolic it has to be larger in size than ε₂ in both, and no such range is 0.05 eV wide. Within that stretch it comes nearest at 6.36 eV, where ε is −1.6 + 4.0i across c and 1.4 + 4.7i along c.", "The remaining notes are on the crystal's structure and ground state.", "The crystal lies 78 meV per atom above another structure of this formula, one built by analogy with a form of CaPtIn₂, in space group Cmcm."]}, "run_times": {"this_property": ["r²SCAN single point with independent-particle optics (4 atoms, 700 k-points, 175-point k-mesh for the optics, 53 bands, k·p interpolation between the k-points): 43 s on 4 vCPUs (Intel Xeon)."]}}